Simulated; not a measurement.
{"formula": "CrTaO4", "space_group": "P2/c", "property": "refractive index and optical absorption", "method": {"name": "r²SCAN+U by independent particles, moved to HSE06's gap, without excitons, local fields, phonons or spin–orbit coupling", "program": "dft", "known_error": "We have no test on magnets, and in our tests on 54 other crystals with direct gaps over 1.2 eV, it missed the refractive index measured below the gap by 3% on average."}, "notes": ["In a magnet one shift for all transitions is crude, and those within an ion's own shell, which colour many such crystals, are missing.", "The onsets share the error of HSE06's gap. In our tests on 44 magnetic insulators of 3d metals, HSE06 missed the measured gap, mostly an edge of absorption, by 0.7 eV on average, and was usually too wide.", "The remaining notes are on the crystal's structure and ground state.", "In our tests on oxides, the gap in r²SCAN with a U missed measured ones by 0.5 eV on average, and was about as often too wide as too narrow.", "r²SCAN+U can choose the wrong magnetic order, or give one to a crystal that really has none."], "values": {"refractive_index_at_long_wavelengths": 2.2, "electronic_permittivity": 4.84, "refractive_index_at_589_nm": 2.26, "refractive_index_at_589_nm_by_polarisation": {"along b": 2.22, "nearly perpendicular to the bc plane": 2.27, "at 4° from c": 2.29}, "birefringence_at_long_wavelengths": 0.071, "birefringence_at_589_nm": 0.075, "abbe_number": 29, "onset_of_direct_absorption_at_1_per_μm_eV": 4.18, "onset_above_band_gap_eV": 0.22, "onset_of_direct_absorption_at_10_per_μm_eV": 4.75, "direct_absorption_at_589_nm_per_μm": 0, "efficiency_of_an_ideal_solar_cell_0.5_μm_thick_by_direct_absorption_percent": 0.0}, "structure": {"cell": {"a": 4.585, "b": 5.579, "c": 5.015, "beta": 90.54}, "sites": [["Cr", "2e", 0, 0.149, 0.25], ["Ta", "2f", 0.5, 0.6739, 0.25], ["O", "4g", 0.2292, 0.1139, 0.9174], ["O", "4g", 0.2733, 0.3856, 0.4204]], "relaxed_in": "r²SCAN+U (U = 1 eV on Cr)", "starting_structure": "a calculated one from the Alexandria database"}, "ground_state": {"method": "r²SCAN+U", "program": "dft", "energy_above_hull_meV_per_atom": 0, "magnetic_order": "antiferromagnetic"}, "notes_on_the_results": {"notes": ["Every transition is moved up by 1.35 eV, which makes the least direct gap 4.13 eV, as in HSE06. The band gap in HSE06 is 3.96 eV, and without phonons nothing is absorbed between the two.", "The transition across r²SCAN+U's least direct gap is weak: its Kane energy 2|p|²/m is 0.01 eV, as a mean over polarisations. The first transition at that point whose mean Kane energy is 1 eV or more lies 1.91 eV higher.", "Some polarisation reaches 1 per μm at 4.16 eV, and at 4.29 eV all of them do, a spread of 0.13 eV. The first polarisation lies at 39° from a and the last at 42° from a, 81° apart.", "Up to 11 eV, the mean ε₂, smoothed, has a peak of 7.4 at 7.2 eV."]}, "run_times": {"this_property": ["HSE06 single point with band energies (24 atoms, 36 k-points, bands at 10 k-points, spin-polarised): 89 s on 16 vCPUs (AMD EPYC).", "r²SCAN+U single point with independent-particle optics, 2 runs (24 atoms, 150 k-points, spin-polarised): 35 s (1 k-point for the optics, 75 empty bands) and 18 min (101 empty bands) on 16 vCPUs (AMD EPYC).", "Together these used 5.4 vCPU-hours."]}}